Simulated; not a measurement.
{"formula": "Ag3Zn2In2", "space_group": "P-1", "property": "plasma frequency and Fermi velocity", "method": {"name": "r²SCAN", "program": "The DFT code and BoltzTraP2 26.3.1", "known_error": "In our tests on 28 metals, its plasma frequencies missed the measured ones by 13% in the median and were mostly too high, most of all in the magnets Fe and FeSn, at 1.7 and 2.6 times the measured."}, "notes": ["BoltzTraP2 interpolated the bands from 13204 irreducible k-points. The sums over the Fermi surface are at 300 K, without spin–orbit coupling. The plasma frequency is Drude's, unscreened. All electrons are taken to have one mean free path λ, which isn't calculated. Correlations that make electrons heavier are left out."], "caution": "The crystal's structure or ground state is in some doubt; see the notes after the results.", "values": {"plasma_frequency_eV": 6.96, "rms_fermi_velocity_1e5_m_per_s": 11.9, "resistivity_times_mean_free_path_1e-16_ohm_m2": 12.6, "lowest_plasma_frequency_eV": 6.41, "highest_plasma_frequency_eV": 7.53, "resistivity_times_mean_free_path_along_best_axis_1e-16_ohm_m2": 11.2, "resistivity_times_mean_free_path_along_worst_axis_1e-16_ohm_m2": 14.3}, "structure": {"cell": {"a": 4.745, "b": 4.966, "c": 6.03, "alpha": 89.63, "beta": 102.18, "gamma": 108.57}, "sites": [["Ag", "1a", 0, 0, 0], ["Ag", "2i", 0.2465, 0.5698, 0.2088], ["Zn", "2i", 0.1474, 0.2514, 0.5933], ["In", "2i", 0.3941, 0.8194, 0.7443]], "relaxed_in": "r²SCAN", "starting_structure": "a calculated one from the Alexandria database"}, "ground_state": {"method": "r²SCAN", "program": "dft", "energy_above_hull_meV_per_atom": 92, "magnetic_order": "none"}, "notes_on_the_results": {"notes": ["The plasma frequency is 7.53 eV at 9° from [10−1], 6.91 at 28° from the normal to the bc plane and 6.41 at 19° from [1−11], with a root mean square of 6.96. On their own k-mesh, these sums have 0.25 states per eV and atom at the Fermi level.", "The resistivity times λ is 11.2 × 10⁻¹⁶ Ω m² at 13° from [10−1], 12.7 at 24° from the normal to the bc plane and 14.3 at 22° from [1−11], with a harmonic mean of 12.6.", "The remaining notes are on the crystal's structure and ground state.", "Started from a learned potential's guess instead, DFT relaxes the crystal into another form, with space group P-1 and 19.07 Å³ per atom, which is 11 meV per atom lower, and which the energy above the hull doesn't count."]}, "run_times": {"this_property": ["r²SCAN single point with band energies, 22 runs (7 atoms, 350 k-points): from 11 s (bands at 320 k-points) to 55 s (bands at 1,467 k-points) on 16 vCPUs, summing to 8.0 min.", "BoltzTraP2, band interpolation and Boltzmann transport, 3 runs (7 atoms, 5 bands): from 10 s (292 irreducible k-points) to 26 s (2,245 irreducible k-points) on 4 vCPUs (AMD EPYC), summing to 46 s.", "BoltzTraP2, band interpolation and Boltzmann transport, 2 runs (7 atoms, 5 bands): 2.7 min (6,257 irreducible k-points) and 7.8 min (13,204 irreducible k-points) on 32 vCPUs.", "Together these used 7.7 vCPU-hours."]}}